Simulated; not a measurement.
{"material": "amorphous SiO₂/largely crystalline HfO₂ with an oxide layer of 75% Po and 25% Ga", "family": "dipole layers between amorphous silica and largely crystalline hafnia", "design": {"dopant": "Po", "codopant": "Ga", "share": 25}, "added_cations_1e14_per_cm2": {"Ga": 1.81, "Po": 5.44}, "method": "Learned potentials made this structure. NEP89 quenched the two films, and PET-MAD relaxed them, and then, with every mass set to 25 u, melted the middle of the stack at 5000 K, held it at 3200 K for 4.5 ps, cooled it to 1400 K in 9 ps and then to 100 K, and relaxed it. r²SCAN at 500 eV (PAW, Γ point, dipole correction) then relaxed it for up to 12 steps, towards 0.12 eV/Å. Atoms tagged 0 stayed where the potentials put them, and those tagged 2 moved as one body. The undoped stacks' and crystalline oxides' values were calculated beforehand in the DFT code, with the same PAW files. A threshold shift is the vacuum step of a blank, which is the same stack with a layer of HfO₂, less this stack's.", "check_against_measurements": "This method missed its check: for six elements, differences between mean shifts were 0.32 V off, where 0.25 was allowed and predicting no change gives 0.44. That supports a large change's direction, and not its size. The other quantities are unchecked. No measured shift was compared for Ga. No measured shift was compared for Po.", "limits": "There is no silicon channel, gate metal or fixed charge, and the layer was put at the interface by hand. The potentials have no explicit long-range electrostatics. PET-MAD's energies favour large dipoles more than r²SCAN's do, so it probably exaggerates differences between layers. The slab's free faces can set its gap. The melt's height is fixed by an assumed volume for each oxide, which the added thickness mostly repeats.", "note": "This is one small glass. Its step scatters from glass to glass by 0.6 to 1.2 V, depending on the layer, so only the mean of many is a prediction. A state's shares are as the DFT code divides it among the atoms, and another division would give other shares.", "zero_of_the_shifts": "The blank only adds HfO₂ to HfO₂, which should shift nothing, yet its vacuum step lies 0.26 ± 0.05 V from that of the stack with no layer, for an unknown cause. So the zero of these shifts is unsure by about that much, and those from the blank were mostly more negative than the measured ones.", "threshold_shift_of_all_cells_V": {"mean": -0.705, "standard_error": 0.066, "cells": 123, "mean_from_the_stack_with_no_layer": -0.446}, "r2SCAN": {"vacuum_step_hafnia_less_silica_eV": -1.215, "slab_gap_eV": 3.353, "highest_filled_state_shares": {"Si": 0.0, "O": 0.83, "Hf": 0.04, "Ga": 0.0, "Po": 0.12}, "lowest_empty_state_shares": {"Si": 0.02, "O": 0.49, "Hf": 0.01, "Ga": 0.01, "Po": 0.46}, "threshold_shift_V": -0.698, "largest_force_left_eV_per_angstrom": 0.116, "dopants": {"Ga": {"effective_coordination_number": 3.93, "oxygen_bond_angstrom": 1.874, "share_of_its_oxygens_on_Si": 0.38, "share_of_its_oxygens_on_Hf": 0.38}, "Po": {"effective_coordination_number": 4.18, "oxygen_bond_angstrom": 2.108, "share_of_its_oxygens_on_Si": 0.38, "share_of_its_oxygens_on_Hf": 0.54}}, "Si_O_Si_bridges": 41, "oxygens_on_one_Si": 14, "O_O_bonds": 0}, "structure_from_the_learned_potentials": {"cell_angstrom": [10.5, 10.5, 29.0], "elements": "Si Si O O O O Si Si O Si Si Si O O Si O O O O O Si Si Si O Si Si O O Si Si O Si O O O O O Si Si O O O O O O O O O O O Si O Si O O O Si O O O Si O O O O O O O O Si Si O O O O O O O O Hf Hf O Hf Hf O O Hf O O Hf Hf O O O Hf O O O O O O O Hf O O Hf Hf Hf Hf O O Hf Hf O O O Hf Hf O O O O O O Hf O O Hf Hf O O O O Hf O O Hf O O O Hf O Hf O O O O O O O Ga Po O O Po O Po Po Po Ga Po O O O O O O", "tags": "01010001011101111101010101100000111011110001101110110101101000011001101012222211222222211221121212121111111222211221222111212212121221111122111111111111111111111111111", "positions_angstrom": [[0.085, 1.847, 6.1], [1.132, 8.255, 9.176], [5.733, 1.923, 8.763], [3.625, 2.165, 12.13], [9.48, 2.924, 5.469], [9.494, 8.159, 6.04], [8.336, 3.964, 6.096], [2.519, 5.434, 13.148], [6.788, 7.422, 5.81], [3.802, 3.592, 11.355], [6.878, 1.182, 9.614], [5.026, 9.751, 15.272], [6.843, 3.628, 5.521], [2.63, 4.694, 11.688], [5.444, 5.419, 13.241], [9.724, 7.533, 12.482], [6.293, 6.665, 12.64], [10.388, 7.657, 18.348], [8.656, 5.58, 5.991], [5.2, 9.019, 11.752], [0.212, 9.227, 6.391], [9.11, 4.515, 11.078], [4.4, 2.756, 8.368], [9.081, 2.006, 12.797], [8.275, 7.118, 6.472], [8.868, 7.161, 9.517], [1.496, 6.649, 13.332], [4.267, 8.167, 5.029], [3.259, 9.254, 5.779], [3.869, 7.798, 8.147], [1.657, 8.867, 5.668], [5.261, 3.991, 5.782], [1.211, 1.669, 10.813], [8.529, 5.808, 10.321], [9.275, 9.39, 16.442], [4.216, 2.88, 5.157], [2.21, 4.197, 14.156], [5.079, 9.476, 10.2], [6.032, 8.251, 12.884], [3.83, 3.403, 9.746], [1.594, 2.156, 5.551], [10.28, 0.24, 5.904], [2.362, 7.375, 8.575], [4.797, 8.086, 9.423], [3.974, 6.034, 13.522], [8.092, 7.309, 8.092], [8.352, 1.465, 9.015], [5.145, 4.229, 12.12], [6.871, 1.589, 11.184], [3.715, 9.208, 7.349], [7.541, 2.429, 12.388], [8.365, 8.412, 10.428], [5.203, 6.975, 5.708], [7.781, 3.933, 11.82], [8.313, 3.641, 7.676], [0.262, 2.507, 20.085], [0.278, 7.612, 13.722], [0.012, 2.103, 7.702], [10.476, 7.152, 9.441], [4.516, 6.73, 7.148], [3.172, 1.799, 5.828], [5.078, 5.465, 5.082], [3.427, 1.845, 7.439], [10.353, 4.409, 12.118], [9.71, 3.519, 9.906], [3.462, 0.288, 5.272], [4.916, 3.97, 7.394], [3.873, 0.076, 10.142], [6.427, 10.122, 9.594], [9.313, 2.744, 8.57], [8.807, 8.735, 11.932], [0.502, 9.185, 8.01], [1.499, 9.125, 10.476], [4.221, 4.236, 22.158], [1.744, 2.481, 23.916], [4.553, 5.986, 23.97], [9.803, 2.479, 23.971], [1.744, 5.983, 23.917], [0.264, 5.912, 20.111], [9.309, 5.948, 18.62], [3.11, 9.483, 22.443], [6.993, 9.484, 23.915], [5.698, 7.732, 23.545], [0.447, 4.228, 23.546], [4.221, 0.734, 22.159], [1.693, 7.734, 21.958], [0.446, 7.729, 23.545], [7.947, 4.214, 18.415], [5.202, 7.698, 18.223], [0.449, 0.729, 23.546], [8.361, 9.482, 22.443], [2.809, 5.966, 20.256], [5.46, 5.998, 20.087], [9.473, 0.73, 22.158], [3.806, 2.278, 18.305], [6.943, 7.729, 21.958], [8.38, 5.814, 16.594], [1.744, 9.481, 23.916], [2.617, 0.651, 18.292], [6.995, 5.984, 23.918], [5.392, 9.376, 20.021], [5.73, 2.469, 16.249], [6.555, 4.334, 19.854], [5.364, 2.775, 19.586], [8.076, 2.535, 20.28], [1.37, 7.706, 19.865], [1.396, 4.208, 19.894], [3.11, 5.985, 22.443], [5.696, 0.732, 23.546], [4.552, 9.482, 23.97], [6.991, 2.481, 23.915], [3.919, 9.372, 18.432], [6.97, 4.275, 16.474], [9.804, 5.98, 23.968], [1.693, 4.232, 21.96], [5.294, 8.474, 14.291], [8.36, 2.479, 22.444], [8.361, 5.98, 22.443], [4.55, 2.486, 23.971], [8.029, 9.44, 20.209], [2.806, 2.409, 20.227], [2.763, 9.476, 20.286], [9.471, 4.228, 22.159], [0.798, 9.154, 13.928], [3.11, 2.484, 22.443], [6.943, 0.731, 21.959], [0.256, 9.461, 20.066], [5.696, 4.233, 23.547], [9.359, 9.474, 18.552], [6.941, 4.234, 21.96], [8.052, 6.081, 20.225], [1.693, 0.734, 21.958], [9.472, 7.731, 22.156], [6.584, 7.711, 19.768], [5.116, 0.647, 18.117], [2.76, 4.171, 18.376], [9.28, 2.512, 18.606], [8.316, 2.612, 16.506], [4.222, 7.734, 22.157], [9.803, 9.48, 23.97], [1.353, 0.712, 19.856], [3.16, 2.73, 16.303], [3.986, 6.083, 18.439], [10.361, 0.772, 18.324], [6.561, 10.155, 15.716], [4.011, 9.39, 16.421], [3.258, 5.812, 16.456], [1.0, 1.482, 13.522], [4.387, 0.457, 14.336], [9.975, 7.109, 15.033], [0.333, 2.638, 12.141], [9.955, 0.293, 14.024], [9.599, 10.135, 12.089], [7.865, 0.669, 18.154], [8.157, 7.796, 15.882], [7.888, 7.836, 18.119], [2.387, 0.229, 11.591], [1.926, 4.378, 16.23], [6.467, 0.698, 19.777], [7.097, 1.187, 16.501], [4.652, 2.455, 14.385], [7.529, 8.899, 12.945], [10.472, 4.224, 18.231], [6.655, 2.175, 13.717], [5.573, 4.796, 17.797], [2.655, 7.723, 18.346], [6.121, 4.832, 14.615]]}, "structure_after_r2SCAN": {"cell_angstrom": [10.5, 10.5, 29.0], "elements": "Si Si O O O O Si Si O Si Si Si O O Si O O O O O Si Si Si O Si Si O O Si Si O Si O O O O O Si Si O O O O O O O O O O O Si O Si O O O Si O O O Si O O O O O O O O Si Si O O O O O O O O Hf Hf O Hf Hf O O Hf O O Hf Hf O O O Hf O O O O O O O Hf O O Hf Hf Hf Hf O O Hf Hf O O O Hf Hf O O O O O O Hf O O Hf Hf O O O O Hf O O Hf O O O Hf O Hf O O O O O O O Ga Po O O Po O Po Po Po Ga Po O O O O O O", "tags": "01010001011101111101010101100000111011110001101110110101101000011001101012222211222222211221121212121111111222211221222111212212121221111122111111111111111111111111111", "positions_angstrom": [[0.085, 1.847, 6.1], [1.113, 8.233, 9.161], [5.733, 1.923, 8.763], [3.552, 2.095, 12.116], [9.48, 2.924, 5.469], [9.494, 8.159, 6.04], [8.336, 3.964, 6.096], [2.444, 5.3, 13.152], [6.788, 7.422, 5.81], [3.734, 3.522, 11.334], [6.882, 1.142, 9.57], [4.865, 9.554, 15.172], [6.843, 3.628, 5.521], [2.576, 4.634, 11.658], [5.377, 5.293, 13.209], [9.792, 7.442, 12.416], [6.2, 6.529, 12.553], [10.147, 7.389, 18.244], [8.656, 5.58, 5.991], [5.33, 9.006, 11.71], [0.212, 9.227, 6.391], [9.09, 4.446, 11.078], [4.4, 2.756, 8.368], [9.026, 1.909, 12.87], [8.275, 7.118, 6.472], [8.848, 7.118, 9.522], [1.467, 6.536, 13.413], [4.267, 8.167, 5.029], [3.259, 9.254, 5.779], [3.869, 7.798, 8.147], [1.657, 8.867, 5.668], [5.261, 3.991, 5.782], [1.131, 1.583, 10.882], [8.526, 5.765, 10.344], [9.043, 9.17, 16.349], [4.216, 2.88, 5.157], [2.086, 4.005, 14.069], [5.107, 9.452, 10.169], [6.028, 8.116, 12.836], [3.777, 3.354, 9.733], [1.594, 2.156, 5.551], [10.28, 0.24, 5.904], [2.362, 7.375, 8.575], [4.785, 8.05, 9.435], [3.906, 5.862, 13.547], [8.092, 7.309, 8.092], [8.355, 1.462, 9.001], [5.09, 4.112, 12.09], [6.882, 1.441, 11.165], [3.715, 9.208, 7.349], [7.511, 2.316, 12.366], [8.329, 8.354, 10.456], [5.203, 6.975, 5.708], [7.75, 3.809, 11.759], [8.313, 3.641, 7.676], [0.002, 2.238, 19.998], [0.221, 7.48, 13.754], [0.012, 2.103, 7.702], [10.454, 7.13, 9.42], [4.516, 6.73, 7.148], [3.172, 1.799, 5.828], [5.078, 5.465, 5.082], [3.427, 1.845, 7.439], [10.288, 4.315, 12.171], [9.74, 3.509, 9.896], [3.462, 0.288, 5.272], [4.916, 3.97, 7.394], [3.874, 0.026, 10.164], [6.417, 10.088, 9.476], [9.313, 2.744, 8.57], [8.811, 8.627, 11.957], [0.502, 9.185, 8.01], [1.466, 9.087, 10.481], [3.924, 3.955, 22.052], [1.447, 2.2, 23.81], [4.256, 5.705, 23.864], [9.506, 2.198, 23.864], [1.448, 5.702, 23.81], [0.002, 5.639, 20.018], [9.081, 5.675, 18.535], [2.813, 9.202, 22.337], [6.696, 9.203, 23.808], [5.401, 7.451, 23.438], [0.15, 3.947, 23.439], [3.924, 0.453, 22.053], [1.396, 7.452, 21.851], [0.149, 7.448, 23.438], [7.737, 3.929, 18.325], [4.97, 7.421, 18.08], [0.152, 0.448, 23.439], [8.064, 9.201, 22.336], [2.537, 5.685, 20.131], [5.184, 5.728, 19.975], [9.176, 0.449, 22.052], [3.569, 1.988, 18.222], [6.646, 7.448, 21.851], [8.23, 5.567, 16.502], [1.447, 9.2, 23.81], [2.359, 0.379, 18.171], [6.698, 5.703, 23.811], [5.129, 9.104, 19.889], [5.611, 2.248, 16.151], [6.306, 4.076, 19.747], [5.116, 2.511, 19.501], [7.788, 2.24, 20.177], [1.123, 7.439, 19.751], [1.151, 3.94, 19.785], [2.813, 5.704, 22.337], [5.399, 0.451, 23.439], [4.255, 9.201, 23.863], [6.694, 2.2, 23.808], [3.69, 9.112, 18.303], [6.832, 4.024, 16.395], [9.507, 5.699, 23.861], [1.396, 3.951, 21.854], [5.191, 8.287, 14.192], [8.063, 2.198, 22.338], [8.064, 5.699, 22.336], [4.253, 2.204, 23.865], [7.752, 9.161, 20.104], [2.543, 2.121, 20.117], [2.492, 9.207, 20.164], [9.174, 3.947, 22.053], [0.706, 9.023, 14.033], [2.814, 2.203, 22.336], [6.646, 0.45, 21.852], [-0.014, 9.189, 19.967], [5.398, 3.952, 23.44], [9.1, 9.213, 18.469], [6.644, 3.952, 21.854], [7.775, 5.805, 20.109], [1.396, 0.453, 21.852], [9.175, 7.45, 22.049], [6.317, 7.454, 19.656], [4.872, 0.399, 18.02], [2.528, 3.886, 18.262], [9.052, 2.233, 18.533], [8.203, 2.345, 16.4], [3.925, 7.453, 22.05], [9.506, 9.198, 23.863], [1.104, 0.429, 19.75], [3.012, 2.456, 16.188], [3.751, 5.818, 18.33], [10.133, 0.502, 18.22], [6.39, 9.937, 15.643], [3.813, 9.168, 16.278], [3.034, 5.522, 16.35], [0.948, 1.358, 13.604], [4.278, 0.278, 14.216], [9.807, 6.914, 14.963], [0.276, 2.544, 12.24], [9.919, 0.169, 14.08], [9.551, 10.048, 12.161], [7.632, 0.443, 18.104], [7.999, 7.534, 15.8], [7.65, 7.578, 18.008], [2.358, 0.156, 11.56], [1.75, 4.065, 16.135], [6.211, 0.451, 19.705], [6.951, 0.949, 16.432], [4.56, 2.262, 14.3], [7.561, 8.664, 13.033], [10.265, 3.955, 18.12], [6.555, 2.062, 13.646], [5.394, 4.556, 17.682], [2.423, 7.452, 18.232], [6.065, 4.697, 14.56]]}, "run_times": ["melt and quench of 2 cells with the learned potential PET-MAD, 64 runs (167 atoms): 2,151 to 11,276 s each on 4 vCPUs (AMD EPYC, Intel Xeon).", "r²SCAN relaxation, 127 runs (167 atoms): 520 to 3,984 s each on 16 vCPUs (AMD EPYC, Intel Xeon).", "HSE06 single point, 4 runs (167 atoms): 663 to 1,108 s each on 16 vCPUs (AMD EPYC, Intel Xeon)."]}